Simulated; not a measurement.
{"formula": "Ag3Zn3Ga2", "space_group": "C2/m", "property": "orbital make-up of the electronic states", "method": {"name": "r²SCAN, with Löwdin's projections of the states", "program": "our DFT code", "known_error": "In our tests on 61 crystals, our DFT code and VASP agreed within 0.05 eV on a centre and 1 point on a share nine times in ten, but another choice of orbitals often changes a share by 10 to 60% of itself, and typically moves a centre by 0.1 eV, or by 0.3 for an early metal's d and 0.7 for a metal's p."}, "notes": ["Our DFT code projects the states on free atoms' orbitals, made orthogonal by Löwdin's method, and our own script averages over energy, so counts and shares are approximate.", "A shell's centre is the mean energy of the middle 80% of its filled states, over all its element's atoms, and its marks are the means around their 10% and 90% points. Its count includes its share of the bonds, so a formally empty shell has one too.", "In our tests against measurement (in arXiv:1505.05245 and arXiv:2007.11150), r²SCAN put the d states of Zn and Cd 1.6 to 3.2 eV too high.", "Energies are from the Fermi level, and states are counted down to −12 eV, or −17 for Zn 3d, Ga 4s and Ga 4p. A shell may have gaps between its marks, so its centre is a mean and needn't be a level. Weight in a distant band can pull a mark far out, and the centre too.", "Densities of states are of both spins, and are converged to about 5%, except beside narrow peaks and in dips. Those at the Fermi level are averaged over about 0.1 eV, so beside a steep edge they take in its tail."], "caution": "Some of these results are doubtful; see the notes after them.", "structure": {"cell": {"a": 17.581, "b": 3.31, "c": 4.445, "beta": 91.83}, "sites": [["Ag", "2a", 0, 0, 0], ["Ag", "4i", 0.1202, 0, 0.5255], ["Zn", "2d", 0, 0.5, 0.5], ["Zn", "4i", 0.3785, 0, 0.966], ["Ga", "4i", 0.2525, 0, 0.2493]], "relaxed_in": "r²SCAN", "starting_structure": "a calculated one from the Alexandria database"}, "values": {"filled_shells": {"Ag 4d": {"electrons_per_atom": 9.8, "centre_eV": -5.46, "lower_mark_eV": -6.9, "upper_mark_eV": -4.4}, "Zn 3d": {"electrons_per_atom": 10.0, "centre_eV": -7.85, "lower_mark_eV": -8.1, "upper_mark_eV": -7.1}, "Ga 4s": {"electrons_per_atom": 1.3, "centre_eV": -6.08, "lower_mark_eV": -10.2, "upper_mark_eV": -1.4}, "Ga 4p": {"electrons_per_atom": 2.4, "centre_eV": -4.01, "lower_mark_eV": -8.7, "upper_mark_eV": -0.8}}, "states_at_the_fermi_level_per_eV_per_atom": 0.26, "mean_states_per_eV_per_atom_in_ranges_from_the_fermi_level": {"−1.5 to 0 eV": 0.28, "−0.3 to 0 eV": 0.28, "0 to 0.3 eV": 0.24, "0 to 1.5 eV": 0.24}, "shares_at_the_fermi_level_percent": {"Ga 4p": 29, "Ga 4s": 9, "Ag 4d": 6, "Zn 3d": 1, "the rest": 56}, "states_at_the_fermi_level_per_eV_per_atom_of_its_element": {"Ag 4d": 0.041, "Zn 3d": 0.005, "Ga 4s": 0.091, "Ga 4p": 0.3}}, "ground_state": {"method": "r²SCAN", "program": "our DFT code", "energy_above_hull_meV_per_atom": 59, "magnetic_order": "none"}, "notes_on_the_results": {"notes": ["Within 1.5 eV of the Fermi level the density of states, per eV and atom and averaged over about 0.1 eV, is highest (0.31) at −1.45 eV. Within 1.5 eV of the Fermi level it is lowest (0.21) at +0.80 eV.", "The rest of the states lies in shells that aren't named, such as most elements' outer s, or in no orbital, as between the atoms. At the Fermi level it is so large that the named shells are a poor description. Most metals' empty p shells aren't projected on, so their neighbours' counts and shares take in part of that weight."]}, "run_times": {"this_property": ["Our DFT code, r²SCAN single point with density of states (8 atoms, 968 k-points, 6,000-point k-mesh for the density of states): 64 s on 16 vCPUs (AMD EPYC)."]}}